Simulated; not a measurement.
{"material": "Sc₅Pb₃ on Ge(111)", "family": "metallic compounds on silicon and germanium", "design": {"semiconductor": "Ge", "face": "(111)", "contact": "Sc5Pb3"}, "name": "Sc₅Pb₃ on Ge(111)", "semiconductor": "Ge", "semiconductor_face": "(111)", "contact": "Sc5Pb3", "contact_structure": "relaxed from COD 2310215", "contact_space_group": "P6_3/mcm", "spin": "none, so any magnetic order is left out", "terminating_element": null, "segregated_element": null, "method": "Periodic cells of alternating semiconductor and contact, each with two interfaces and its own orientation of the contact, which takes the strain. The learned potential PET-MAD chose each cell's endings and arrangement. Our DFT code then relaxed all but the semiconductor's middle in r²SCAN (PAW, 480 eV). A barrier joins r²SCAN's Fermi level to the bulk's HSE06 band edges through the electrostatic potential in that middle, with spin–orbit coupling in the valence edge. It and the interface energy are means of the cell's two interfaces. The interface energy is against the bulk semiconductor and the strained contact, whose strain energy is the learned potential's, at the chemical potentials given, which are in the middle of any range that is left free, and against the pure element for any added atoms. That with no reservoir has each cell at the potentials that favour it least, of those that the two crystals allow. A relaxation has settled once its forces are under 0.12 eV/Å and the next step promises under 0.03 eV, or once they are under 0.35 eV/Å and two steps have gained under 0.03 eV.", "check_against_measurements": {"summary": "This method failed its comparison with measurements on such contacts. Against published barriers of 12 compound contacts on Si and Ge, half of them sputtered nitrides and most with one reading, it was 0.30 eV off (root mean square). The difference between two contacts was 0.36 eV off, which is worse than the 0.26 eV of predicting none, and had the right sign in only 7 of 18 pairs that differ by 0.2 eV or more. Three of the nitrides, including the worst miss, had an amorphous layer at the interface, which the calculation lacks, but it fails without them too. SiGe and interface energies are unchecked. So these values are this method's, and aren't known to be a real contact's.", "properties": {}}, "known_limit": "In the comparison with measurements, six of the seven contacts on Ge whose electron barriers were calculated under 0.35 eV measure 0.49 to 0.60 eV. So a low calculated electron barrier on Ge, or a high one for holes, is probably not a real contact's.", "notes": ["every interface is clean and at 0 K; the search lets the outer 3 to 4 Å of each crystal mix, which for a reactive metal can take up most or all of the contact, as that may be only 11 Å thick", "the search is short and can miss the lowest arrangement, and the barriers have no image lowering or band bending", "the k-mesh is shifted to leave out the zone's centre, so states at a band's very edge aren't sampled; a negative barrier means that the Fermi level lies in the band, and its size is rough", "VASP supplied the band edges' small steps from the k-mesh to the true extrema, and the spin–orbit shift"], "caution": "Some of these results are doubtful; see the notes after them.", "electron_barrier_eV": 0.46, "hole_barrier_eV": 0.19, "hse06_band_gap_eV": 0.65, "interface_energy_J_per_m2": -0.79, "interface_energy_with_no_reservoir_J_per_m2": -0.65, "values_are": "means over the cells", "cells_without_a_result": 0, "barrier_standard_error_eV": 0.14, "barrier_standard_error_is": "from the 0.14 eV by which such a contact's cells usually scatter", "chemical_potentials_against_the_elements_eV": {"Ge": 0.0, "Sc": -0.5, "Pb": -0.83}, "cells": [{"contact_face": "(0001)", "contact_strains_percent": [-5.7, -5.7], "area_angstrom2": 55.8, "formula": "Ge62Pb18Sc32", "electron_barrier_eV": 0.46, "hole_barrier_eV": 0.19, "interface_energy_J_per_m2": -0.79, "rough_electron_barriers_at_the_semiconductors_upper_and_lower_faces_from_the_field_in_its_middle_eV": [0.35, 0.56], "k_mesh": [4, 4, 1], "largest_force_eV_per_angstrom": 0.067, "relaxation_settled": true, "thickest_mixed_layer_angstrom": 7.0, "contact_atoms": 50, "contact_atoms_over_3.6_angstrom_from_the_semiconductors": 24, "structure_from_the_learned_potential": {"lattice_angstrom": [[8.027, 0.0, 0.0], [-4.013, 6.951, 0.0], [3.583, 0.637, 46.453]], "species": ["Pb", "Pb", "Sc", "Pb", "Ge", "Pb", "Sc", "Sc", "Sc", "Sc", "Pb", "Pb", "Ge", "Sc", "Ge", "Sc", "Sc", "Ge", "Ge", "Sc", "Ge", "Ge", "Sc", "Ge", "Ge", "Ge", "Ge", "Ge", "Ge", "Ge", "Ge", "Ge", "Ge", "Ge", "Ge", "Ge", "Ge", "Ge", "Ge", "Ge", "Ge", "Ge", "Ge", "Ge", "Ge", "Ge", "Ge", "Ge", "Ge", "Ge", "Ge", "Ge", "Ge", "Ge", "Ge", "Ge", "Ge", "Ge", "Ge", "Ge", "Ge", "Ge", "Ge", "Ge", "Ge", "Ge", "Ge", "Ge", "Ge", "Ge", "Ge", "Sc", "Sc", "Sc", "Ge", "Ge", "Ge", "Ge", "Ge", "Sc", "Sc", "Sc", "Sc", "Ge", "Ge", "Pb", "Pb", "Sc", "Sc", "Sc", "Pb", "Pb", "Sc", "Sc", "Pb", "Pb", "Pb", "Pb", "Pb", "Sc", "Sc", "Sc", "Sc", "Sc", "Pb", "Pb", "Pb", "Sc", "Sc", "Sc", "Sc", "Sc"], "cartesian_positions_angstrom": [[-2.382, 6.952, -20.625], [1.641, 7.067, -18.961], [4.383, 6.77, -17.842], [-0.806, 7.61, -16.676], [5.013, 4.003, -17.814], [0.778, 2.938, -17.007], [6.047, 1.827, -16.353], [-2.17, 5.228, -15.53], [3.437, 3.32, -15.373], [0.629, 4.784, -14.6], [3.122, 6.265, -15.063], [-0.856, 7.2, -13.642], [6.227, 3.161, -13.882], [0.569, 1.564, -13.961], [2.207, 3.441, -12.868], [5.79, 0.725, -12.464], [-3.443, 5.197, -12.437], [5.071, 2.97, -10.956], [-0.269, 6.094, -11.013], [-0.35, 3.398, -11.29], [0.188, 0.705, -11.178], [2.073, 5.109, -11.024], [2.695, 1.703, -10.764], [5.974, 3.418, -8.645], [-0.033, 6.946, -8.598], [1.992, 3.645, -8.756], [0.037, 0.102, -8.741], [-0.058, 4.623, -7.784], [4.028, 4.707, -7.82], [1.999, 1.255, -7.779], [6.02, 1.14, -7.777], [2.007, 1.158, -5.325], [0.0, 4.634, -5.325], [6.02, 1.158, -5.325], [4.013, 4.634, -5.325], [4.013, 2.317, -4.506], [2.007, 5.793, -4.506], [0.0, 2.317, -4.506], [-2.007, 5.793, -4.506], [4.013, 2.317, -2.048], [2.007, 5.793, -2.048], [0.0, 2.317, -2.048], [-2.007, 5.793, -2.048], [-2.007, 3.476, -1.229], [-4.013, 6.951, -1.229], [2.007, 3.476, -1.229], [0.0, 6.951, -1.229], [6.02, 3.476, 1.229], [4.013, 6.951, 1.229], [2.007, 3.476, 1.229], [0.0, 6.951, 1.229], [0.0, 4.634, 2.048], [2.007, 1.158, 2.048], [4.013, 4.634, 2.048], [6.02, 1.158, 2.048], [0.0, 4.634, 4.506], [2.007, 1.158, 4.506], [4.013, 4.634, 4.506], [6.02, 1.158, 4.506], [2.007, 5.793, 5.325], [4.013, 2.317, 5.325], [-2.007, 5.793, 5.325], [0.0, 2.317, 5.325], [1.955, 5.852, 7.781], [-2.081, 5.718, 7.78], [0.026, 2.395, 7.875], [4.008, 2.376, 7.789], [-0.172, 6.946, 8.68], [0.017, 0.007, 8.739], [2.038, 3.608, 8.819], [-2.014, 3.495, 8.912], [5.83, 1.0, 10.182], [2.107, 1.43, 10.609], [4.033, 4.878, 10.814], [0.611, 5.112, 10.801], [-1.678, 5.945, 12.06], [-0.269, 0.542, 12.17], [4.34, 2.364, 12.141], [2.052, 3.82, 12.565], [-0.904, 3.304, 12.58], [1.2, 6.629, 13.046], [1.999, 1.251, 13.673], [4.264, 5.145, 14.164], [-1.047, 5.648, 14.643], [7.424, 0.856, 14.718], [1.667, 3.807, 15.445], [4.386, 2.214, 15.118], [-1.177, 3.233, 16.239], [1.531, 0.539, 16.611], [1.504, 6.625, 16.276], [4.054, 4.994, 17.717], [0.387, 8.543, 18.41], [1.893, 5.89, 19.765], [6.516, 3.276, 19.807], [1.412, 2.709, 18.833], [-0.631, 5.529, 18.12], [3.935, 4.299, 21.162], [-0.412, 5.526, 21.729], [3.022, 8.075, 21.812], [0.054, 8.323, 21.462], [1.236, 3.008, 21.879], [5.287, 6.857, 20.236], [2.227, 5.794, 23.462], [6.071, 3.52, 23.328], [0.399, 4.072, 24.986], [4.516, 5.158, 25.563], [-0.6, 9.6, 24.097], [2.616, 3.122, 26.867], [-1.15, 6.627, 24.48], [4.085, 8.15, 24.778], [2.939, 5.947, 28.014], [6.709, 3.178, 27.278]]}, "structure_relaxed_in_r2scan": {"lattice_angstrom": [[8.027, 0.0, 0.0], [-4.013, 6.951, 0.0], [3.471, 1.078, 46.374]], "species": ["Pb", "Pb", "Sc", "Pb", "Ge", "Pb", "Sc", "Sc", "Sc", "Sc", "Pb", "Pb", "Ge", "Sc", "Ge", "Sc", "Sc", "Ge", "Ge", "Sc", "Ge", "Ge", "Sc", "Ge", "Ge", "Ge", "Ge", "Ge", "Ge", "Ge", "Ge", "Ge", "Ge", "Ge", "Ge", "Ge", "Ge", "Ge", "Ge", "Ge", "Ge", "Ge", "Ge", "Ge", "Ge", "Ge", "Ge", "Ge", "Ge", "Ge", "Ge", "Ge", "Ge", "Ge", "Ge", "Ge", "Ge", "Ge", "Ge", "Ge", "Ge", "Ge", "Ge", "Ge", "Ge", "Ge", "Ge", "Ge", "Ge", "Ge", "Ge", "Sc", "Sc", "Sc", "Ge", "Ge", "Ge", "Ge", "Ge", "Sc", "Sc", "Sc", "Sc", "Ge", "Ge", "Pb", "Pb", "Sc", "Sc", "Sc", "Pb", "Pb", "Sc", "Sc", "Pb", "Pb", "Pb", "Pb", "Pb", "Sc", "Sc", "Sc", "Sc", "Sc", "Pb", "Pb", "Pb", "Sc", "Sc", "Sc", "Sc", "Sc"], "cartesian_positions_angstrom": [[-2.025, 7.012, -20.518], [1.83, 6.867, -18.794], [4.689, 6.923, -17.78], [-0.447, 7.293, -16.618], [4.894, 4.101, -17.9], [1.018, 2.932, -17.257], [6.248, 1.977, -16.606], [-2.179, 5.15, -15.559], [3.535, 3.062, -15.26], [0.664, 4.713, -14.872], [3.15, 6.184, -15.168], [-0.83, 6.994, -13.561], [6.225, 3.02, -14.031], [0.593, 1.424, -13.968], [2.102, 3.499, -12.96], [5.832, 0.577, -12.445], [-3.496, 5.102, -12.486], [5.17, 2.935, -10.941], [-0.182, 6.076, -10.87], [-0.371, 3.429, -11.554], [0.244, 0.719, -11.194], [2.124, 4.98, -10.969], [2.756, 1.748, -10.936], [5.908, 3.429, -8.641], [-0.058, 6.941, -8.541], [1.955, 3.617, -8.719], [-0.015, 0.106, -8.757], [-0.104, 4.61, -7.778], [3.988, 4.722, -7.811], [1.95, 1.232, -7.806], [5.986, 1.156, -7.771], [2.007, 1.158, -5.325], [0.0, 4.634, -5.325], [6.02, 1.158, -5.325], [4.013, 4.634, -5.325], [4.013, 2.317, -4.506], [2.007, 5.793, -4.506], [0.0, 2.317, -4.506], [-2.007, 5.793, -4.506], [4.013, 2.317, -2.048], [2.007, 5.793, -2.048], [0.0, 2.317, -2.048], [-2.007, 5.793, -2.048], [-2.007, 3.476, -1.229], [-4.013, 6.951, -1.229], [2.007, 3.476, -1.229], [0.0, 6.951, -1.229], [6.02, 3.476, 1.229], [4.013, 6.951, 1.229], [2.007, 3.476, 1.229], [0.0, 6.951, 1.229], [0.0, 4.634, 2.048], [2.007, 1.158, 2.048], [4.013, 4.634, 2.048], [6.02, 1.158, 2.048], [0.0, 4.634, 4.506], [2.007, 1.158, 4.506], [4.013, 4.634, 4.506], [6.02, 1.158, 4.506], [2.007, 5.793, 5.325], [4.013, 2.317, 5.325], [-2.007, 5.793, 5.325], [0.0, 2.317, 5.325], [1.906, 5.917, 7.801], [-2.023, 5.788, 7.789], [-0.029, 2.407, 7.842], [4.041, 2.389, 7.755], [-0.192, 7.067, 8.798], [0.03, 0.019, 8.71], [2.042, 3.605, 8.685], [-2.04, 3.578, 8.903], [5.939, 1.108, 10.143], [1.855, 1.683, 10.756], [3.721, 4.874, 10.928], [0.732, 4.603, 10.881], [-1.918, 5.962, 12.119], [-0.326, 0.484, 12.234], [4.254, 2.371, 12.131], [1.926, 3.844, 12.888], [-1.035, 3.301, 12.637], [0.941, 6.634, 12.842], [1.932, 1.266, 13.853], [4.105, 5.105, 14.296], [-1.22, 5.715, 14.642], [7.209, 0.814, 14.679], [1.767, 3.464, 15.949], [4.623, 2.168, 15.075], [-1.225, 3.593, 16.418], [0.972, 0.521, 16.814], [1.162, 6.353, 16.099], [4.254, 4.685, 17.869], [2.251, 8.19, 18.308], [1.906, 5.56, 19.743], [6.485, 3.639, 19.956], [1.462, 2.634, 19.051], [-0.76, 6.171, 18.322], [3.956, 4.38, 21.519], [-0.418, 5.489, 21.873], [3.018, 8.14, 21.79], [0.184, 8.341, 20.744], [1.315, 3.025, 22.018], [5.175, 6.887, 20.327], [1.979, 6.105, 23.569], [5.768, 3.082, 23.558], [0.454, 3.932, 24.775], [4.456, 5.141, 25.166], [-0.912, 8.044, 23.482], [2.918, 2.981, 26.294], [-0.865, 6.236, 25.978], [4.331, 8.014, 24.74], [2.849, 6.144, 27.672], [6.974, 3.173, 27.319]]}}], "notes_on_the_results": {"notes": ["in its cell the two crystals have mixed, so the interface isn't abrupt: the barrier there is that of the mixed layer found, and not of the contact's own crystal and face, and the interface energy includes the heat of that reaction, as far as this thin cell and short search let it go", "the search could add or remove atoms at the chemical potentials given, as if from a reservoir, and the interface energy includes what that gained; had the two crystals been their only source, with pure elements left over, the same cells would give −0.65 J/m², or less if those elements reacted in turn"]}, "run_times": ["structure search with the learned potential PET-MAD (112 atoms): 789 s on 16 vCPUs (AMD EPYC).", "r²SCAN relaxation in our DFT code (112 atoms): 548 s on 16 vCPUs (Intel Xeon).", "r²SCAN single point in our DFT code (112 atoms): 1,523 s on 16 vCPUs (Intel Xeon)."]}